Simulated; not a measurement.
{"formula": "Sb2O2BrCl", "space_group": "P4mm", "property": "relaxed structure and formation energy", "method": {"name": "r²SCAN+rVV10", "program": "our DFT code", "known_error": "On layered crystals in our tests, it missed measured formation enthalpies by 0.08 eV per atom and volumes by 1.9% on average. Its competing phases and elements may have used any of our builds. Put on one zero, their energies agreed within 0.13 meV per atom in nine of ten, but about one magnetic run in fifty ended in another state."}, "notes": ["A learned potential took the relaxation's first steps, and DFT finished it. No distortion of lower symmetry was looked for, except any that an order of spins or orbitals brings, so the crystal may be unstable against one.", "The values with spin–orbit coupling rest on a further run, with no atom moved. All the others leave it out. In our tests on six compounds, our DFT code and VASP differed by 0.01 eV per atom on average in the coupling's effect on the formation energy.", "The hull is built from a list of measured and predicted phases of these elements, in the same method. Most of those were relaxed by a learned potential and then loosely by DFT, which in a few left the potential's cell as it was.", "A label such as Sb1 counts that element's sites, in the structure's order.", "Our list of phases has no other structure of this formula, so none was compared.", "The gap in r²SCAN+rVV10 is typically 20 to 30% too narrow, by our tests."], "values": {"formation_energy_eV_per_atom": -1.205, "energy_above_hull_meV_per_atom": 31, "cohesive_energy_eV_per_atom": 3.55, "band_gap_eV": 1.92, "gap_is_direct": false, "least_direct_gap_eV": 2.56, "density_g_per_cm3": 5.77, "volume_Å3_per_atom": 18.73, "magnetic_order": "none", "formation_energy_with_spin_orbit_eV_per_atom": -1.189, "band_gap_with_spin_orbit_eV": 1.85, "least_direct_gap_with_spin_orbit_eV": 2.5, "dimensions_of_bonding": 2, "is_polar": true, "nearest_neighbours_Å": {"Sb–O": 2.25, "Sb–Cl": 2.99, "Sb–Br": 3.09}, "neighbours": {"Sb1": "4 O at 2.25 Å and 4 Cl at 2.99 Å", "Sb2": "4 O at 2.25 Å and 4 Br at 3.09 Å [SbO₄Br₄ square antiprism]", "O": "4 Sb at 2.25 Å", "Br": "4 Sb at 3.09 Å", "Cl": "4 Sb at 2.99 Å"}, "shortest_distances_of_other_pairs_Å": {"Sb–Sb": 3.61}, "lowest_mixture_of_other_formulas": [{"formula": "SbOBr", "space_group": "P2_1/c", "share_of_atoms": 0.5, "formation_energy_eV_per_atom": -1.133, "structure_is_from": "the Materials Project"}, {"formula": "SbOCl", "space_group": "P2_1/c", "share_of_atoms": 0.5, "formation_energy_eV_per_atom": -1.339, "structure_is_from": "the Materials Project"}], "energy_above_that_mixture_meV_per_atom": 31}, "structure": {"cell": {"a": 3.783, "c": 7.855}, "sites": [["Sb", "1a", 0, 0, 0], ["Sb", "1b", 0.5, 0.5, 0.3089], ["O", "2c", 0.5, 0, 0.1543], ["Br", "1a", 0, 0, 0.5069], ["Cl", "1b", 0.5, 0.5, 0.83]], "relaxed_in": "r²SCAN+rVV10", "before_relaxation": {"source": "a calculated one from the Open Quantum Materials Database", "space_group": "P4mm", "cell": {"a": 3.789, "c": 8.31}, "sites": [["Sb", "1a", 0, 0, 0], ["Sb", "1b", 0.5, 0.5, 0.2958], ["O", "2c", 0.5, 0, 0.1476], ["Br", "1a", 0, 0, 0.4853], ["Cl", "1b", 0.5, 0.5, 0.8369]]}}, "notes_on_the_results": {"notes": ["Through its 4 O and 4 Cl, Sb1 shares faces with 4 Sb, edges with 4 Sb, and corners with 4 Sb. Through its 4 O and 4 Br, Sb2 shares faces with 4 Sb, edges with 4 Sb, and corners with 4 Sb.", "The strongest bonds, judged by their lengths, form layers, and the shortest contact between those is Br–Cl at 3.69 Å.", "The formation energy is relative to rhombohedral Sb, O₂ molecules, solid Br₂ and Cl₂ molecules.", "No moments survive from a start with parallel spins.", "The band gap is indirect, from a point near k = (0.39, 0, 0.5) to Z. The least direct gap lies at Z. Here k is in the reciprocal axes of the conventional cell."]}, "run_times": {"relaxation_and_ground_state": ["The learned potential PET-MAD, first guess at the structure, which DFT may not use (6 atoms): 9 s on 4 vCPUs (AMD EPYC).", "Our DFT code, r²SCAN+rVV10 single point, 2 runs (6 atoms): 6 s (64 k-points) and 11 s (72 k-points, spin-polarised) on 4 vCPUs (Intel Xeon).", "Our DFT code, r²SCAN+rVV10 relaxation, 2 runs (6 atoms): 13 s (72 k-points, 6 steps) and 21 s (384 k-points, 5 steps) on 4 vCPUs (Intel Xeon).", "Our DFT code, r²SCAN+rVV10 single point with band energies, 3 runs (6 atoms, 72 k-points): from 8 s (bands at 10 k-points) to 16 s (bands at 80 k-points) on 4 vCPUs (Intel Xeon), summing to 34 s.", "Our DFT code, r²SCAN+rVV10+SOC single point with band energies (6 atoms, 64 k-points, bands at 11 k-points): 12 s on 4 vCPUs (Intel Xeon).", "Together these used 7.1 vCPU-minutes."]}}